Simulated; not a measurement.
{"material": "amorphous In₅₄Zn₄₆ oxide", "family": "amorphous oxide semiconductors", "design": {"base": "Zn", "second": "In", "second_percent": 54, "third": null, "third_percent": 0, "fourth": null, "fourth_percent": 0}, "nominal_atomic_percent": {"In": 23.79, "O": 55.95, "Zn": 20.26}, "method": "One cell of this glass, which learned potentials quenched from the melt and DFT then relaxed. One cell's values scatter about the glass's. Springs kept the hot anions from pairing. So fast a quench leaves more disorder than a real glass has, and the composition may really crystallise or unmix. VASP then calculated the cells in r²SCAN+rVV10 at one k-point, without spin. A cell counts as relaxed if no force is over 0.15 eV/Å. A learned potential proposes how the ions follow a strain or a field, and directions in which it slides are pinned. That can leave one cell's modulus a fifth too high. The moduli are Voigt's averages, an upper bound. Neighbours are counted within 1.32 times the cation's usual distance to its three nearest anions, and their means are over the cations. The mean bond length averages each kind of bond's median. The formation energy is from the elements' crystals and molecules, whose runs had their own cutoff and k-meshes, with no correction. The electrons' responses are plain r²SCAN's. ε∞ is from our DFT code, by perturbation theory on a 3×3×3 mesh, with the cells as VASP had relaxed them. The ions' part of κ is VASP's, with Born charges from a finite field at one k-point. The spectrum is VASP's, of independent electrons on a 3×3×3 mesh, with the empty bands raised by HSE06's shift. Tauc's line is fitted where α is 30,000 to 200,000 per cm, and no gap is given where it ends well below the cells' lowest transitions. The index is at 633 nm, from our DFT code's ε∞, with that spectrum's dispersion.", "check_against_measurements": {"summary": "Against measurements on dense films and bulk glasses of oxides and oxynitrides, this method's mean error, and its root-mean-square error in a change, were: density 1% low and 5% (45 cases); Young's modulus 18% low and 21% (29 cases); index 1% high and 3% (34 cases); dielectric constant κ 3% low and 37% (76 cases); Tauc gap 13% low and 23% (31 cases, and 1 with no value). Over amorphous materials of all sorts, they were 1% high and 2% for 50 bond lengths, and 1% high and 13% for 53 coordination numbers. No formation energy or thermal conductivity was compared. Those cases had ε∞ from VASP's finite field at one k-point, so the index and κ with our DFT code's ε∞ haven't been compared with measurements.", "properties": {"density": {"bar": "met", "least_change_taken_as_resolved": "12%"}, "Young's modulus": {"bar": "missed, with an error in a change of 21% (23% among films), against a bar of 11% and 64% for predicting no change", "least_change_taken_as_resolved": "26%"}, "refractive index": {"bar": "missed, with an error in a change of 4.1% among films, against a bar of 3.5% and 19% for predicting no change", "least_change_taken_as_resolved": "7%"}, "dielectric constant κ": {"bar": "missed, with an error in a change of 37% (45% among films), against a bar of 15% and 90% for predicting no change", "least_change_taken_as_resolved": "57%"}, "mean bond length": {"bar": "missed, with an error in a change of 2.7% among films, against a bar of 2% and 22% for predicting no change", "least_change_taken_as_resolved": "4%"}, "mean coordination number": {"bar": "missed, with an error in a change of 13% (15% among films), against a bar of 10% and 69% for predicting no change", "least_change_taken_as_resolved": "17%"}}}, "atoms_in_the_cell": {"In": 24, "O": 56, "Zn": 20}, "density_g_per_cm3": 6.444, "youngs_modulus_gpa": 94.907, "mean_coordination": 5.023, "mean_bond_length_angstrom": 2.102, "formation_energy_ev_per_atom": -1.668, "static_dielectric_constant": 16.891, "refractive_index": 2.249, "bulk_modulus_gpa": 86.784, "shear_modulus_gpa": 36.012, "electronic_dielectric_constant": 4.597, "hse06_gap_between_levels_at_gamma_ev": 1.92, "failures": [], "structure_from_the_learned_potential": {"cubic_cell_side_angstrom": 10.889, "positions_angstrom": {"In": [[0.408, 10.598, 2.178], [9.957, 5.796, 7.487], [1.809, 0.964, 6.185], [8.971, 8.435, 2.145], [5.747, 8.67, 1.99], [10.693, 9.408, 5.362], [6.533, 4.639, 5.233], [7.001, 9.651, 4.694], [3.028, 10.084, 4.047], [10.644, 8.208, 9.637], [1.891, 0.277, 9.411], [4.159, 7.132, 4.495], [3.719, 8.428, 9.728], [8.779, 1.581, 5.33], [1.897, 5.337, 9.215], [4.97, 1.666, 4.9], [7.873, 10.543, 7.673], [10.302, 2.9, 0.119], [5.195, 0.476, 10.145], [10.628, 2.556, 7.997], [0.958, 6.762, 4.089], [3.98, 2.943, 7.722], [7.369, 8.195, 9.755], [3.123, 3.909, 3.802]], "O": [[1.571, 9.23, 10.168], [9.36, 4.596, 0.975], [5.198, 3.516, 3.829], [2.113, 1.908, 8.084], [6.89, 10.254, 9.583], [0.997, 0.29, 4.248], [7.496, 5.094, 3.474], [10.833, 2.118, 5.997], [1.053, 3.788, 3.877], [3.768, 0.112, 5.872], [7.875, 7.912, 3.922], [9.186, 2.292, 3.418], [5.495, 2.165, 8.99], [8.905, 6.839, 9.145], [0.84, 4.469, 7.458], [1.17, 4.192, 10.809], [5.568, 7.191, 9.338], [5.782, 3.123, 6.475], [9.75, 4.038, 9.087], [3.045, 2.776, 5.722], [7.035, 4.406, 9.228], [6.402, 9.439, 6.73], [2.891, 6.718, 10.597], [3.85, 10.371, 8.826], [10.118, 5.892, 3.283], [1.764, 6.495, 2.161], [10.524, 7.589, 0.73], [8.452, 1.835, 0.167], [2.698, 5.669, 4.851], [8.448, 1.702, 7.476], [4.855, 6.739, 2.449], [1.029, 10.005, 7.0], [8.917, 10.358, 5.745], [3.889, 4.884, 8.549], [5.946, 1.558, 1.001], [10.838, 1.229, 9.629], [6.851, 0.894, 4.819], [7.334, 7.571, 0.94], [2.275, 9.688, 2.048], [9.232, 9.56, 9.011], [10.598, 7.271, 5.846], [2.301, 8.306, 4.931], [5.509, 6.322, 5.834], [8.522, 5.092, 6.116], [4.636, 9.578, 0.504], [9.561, 10.287, 1.141], [5.965, 4.529, 0.734], [3.577, 7.989, 7.58], [7.264, 10.036, 2.519], [0.799, 6.952, 8.362], [0.645, 1.785, 1.582], [3.116, 1.24, 10.863], [3.422, 3.911, 1.736], [10.696, 8.837, 3.352], [4.95, 9.052, 3.964], [3.8, 1.017, 3.206]], "Zn": [[3.617, 0.181, 1.496], [2.234, 2.76, 0.775], [0.057, 5.739, 1.392], [5.214, 3.082, 1.913], [3.443, 5.831, 1.368], [4.544, 9.707, 7.109], [6.854, 2.941, 10.626], [9.115, 4.186, 2.94], [5.404, 5.271, 9.91], [8.562, 5.185, 10.155], [7.082, 2.989, 7.943], [1.238, 3.974, 5.736], [8.803, 6.435, 4.679], [6.624, 5.849, 1.974], [9.235, 0.173, 10.274], [1.755, 8.127, 6.974], [1.64, 8.095, 1.052], [0.268, 2.135, 3.518], [7.715, 0.808, 1.717], [4.817, 6.494, 7.572]]}}, "structure_relaxed_by_dft": {"cubic_cell_side_angstrom": 10.852, "positions_angstrom": {"In": [[0.424, 10.539, 2.129], [9.907, 5.786, 7.464], [1.783, 0.979, 6.152], [8.999, 8.319, 2.126], [5.77, 8.654, 1.993], [10.661, 9.377, 5.343], [6.505, 4.601, 5.214], [6.995, 9.623, 4.665], [3.014, 10.048, 4.032], [10.61, 8.205, 9.623], [1.868, 0.273, 9.36], [4.136, 7.108, 4.486], [3.713, 8.41, 9.698], [8.73, 1.612, 5.295], [1.878, 5.341, 9.187], [4.93, 1.671, 4.892], [7.87, 10.512, 7.625], [10.249, 2.866, 0.113], [5.196, 0.48, 10.121], [10.563, 2.545, 7.955], [0.933, 6.743, 4.072], [3.954, 2.939, 7.707], [7.343, 8.175, 9.707], [3.079, 3.913, 3.783]], "O": [[1.586, 9.202, 10.14], [9.314, 4.556, 0.971], [5.159, 3.522, 3.83], [2.091, 1.911, 8.054], [6.917, 10.253, 9.566], [0.977, 0.284, 4.222], [7.479, 5.039, 3.466], [10.772, 2.13, 5.938], [0.998, 3.806, 3.841], [3.739, 0.119, 5.856], [7.84, 7.868, 3.887], [9.102, 2.224, 3.33], [5.472, 2.184, 8.99], [8.869, 6.829, 9.102], [0.822, 4.46, 7.451], [1.145, 4.218, 10.81], [5.546, 7.172, 9.318], [5.744, 3.102, 6.468], [9.704, 4.023, 9.069], [3.002, 2.778, 5.688], [7.001, 4.415, 9.2], [6.397, 9.399, 6.707], [2.887, 6.699, 10.573], [3.856, 10.349, 8.794], [10.065, 5.917, 3.215], [1.819, 6.45, 2.199], [10.542, 7.483, 0.712], [8.405, 1.821, 0.198], [2.665, 5.648, 4.885], [8.425, 1.712, 7.441], [4.869, 6.724, 2.459], [1.011, 9.993, 7.002], [8.891, 10.346, 5.69], [3.865, 4.876, 8.535], [5.909, 1.539, 1.04], [10.772, 1.214, 9.588], [6.815, 0.912, 4.796], [7.333, 7.528, 0.927], [2.298, 9.642, 2.038], [9.228, 9.532, 8.913], [10.491, 7.231, 5.815], [2.268, 8.285, 4.937], [5.496, 6.29, 5.808], [8.502, 5.004, 6.089], [4.651, 9.542, 0.499], [9.589, 10.13, 1.063], [5.927, 4.52, 0.746], [3.579, 7.961, 7.555], [7.282, 10.025, 2.518], [0.792, 6.953, 8.326], [0.634, 1.765, 1.565], [3.101, 1.235, 10.81], [3.398, 3.894, 1.731], [10.691, 8.789, 3.34], [4.933, 9.031, 3.96], [3.758, 1.038, 3.205]], "Zn": [[3.632, 0.196, 1.492], [2.226, 2.75, 0.757], [0.143, 5.637, 1.354], [5.185, 3.069, 1.924], [3.488, 5.81, 1.362], [4.536, 9.678, 7.075], [6.822, 2.942, 10.616], [9.104, 4.168, 2.917], [5.361, 5.25, 9.888], [8.525, 5.189, 10.138], [7.059, 2.989, 7.933], [1.218, 4.007, 5.713], [8.764, 6.396, 4.671], [6.638, 5.833, 1.969], [9.122, 0.15, 10.246], [1.763, 8.115, 6.967], [1.673, 8.032, 1.052], [0.259, 2.117, 3.503], [7.706, 0.9, 1.835], [4.823, 6.473, 7.547]]}}, "run_times": ["melt and quench on the learned potential PET-MAD-S 1.6, 6 runs (100 to 102 atoms): 5,627 to 13,929 s each on 4 vCPUs (AMD EPYC, Intel Xeon).", "r²SCAN response to a field in our DFT code, 4 runs (100 to 102 atoms): 29 to 33 s each on one H100."]}